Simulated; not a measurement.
{"formula": "GaTiSnCl6", "space_group": "C2", "property": "Bader charges", "method": {"name": "r²SCAN+U+rVV10 (U = 1.4 eV on Ti), with Bader's analysis of the density", "program": "our DFT code", "known_error": "In our tests on over 100 crystals, our DFT code's and VASP's mean charges of an element differed by 0.01 e in the median, and by about 0.3 e at most, in perchlorates, where our DFT code's match a calculation with all the electrons."}, "notes": ["A Bader charge is not an oxidation state: in a salt it's usually smaller, and in an alloy it also counts how the atoms share the space.", "Our own script averages the atoms' charges, and gives any maximum of the density on a bond between two like atoms of a non-metal or metalloid to those atoms.", "The values leave out spin–orbit coupling.", "The remaining notes are on the crystal's structure and ground state.", "In our tests on five chlorides and bromides, the gap in r²SCAN with a U was up to 1.5 eV too narrow.", "r²SCAN+U+rVV10 can choose the wrong magnetic order, or give one to a crystal that really has none.", "A U can give moments to a compound with one d electron that really has none, as it does the metal SrVO₃, and VO₂, whose ions really pair.", "With a U, an order of the d orbitals can distort a crystal far more than it really does."], "caution": "The crystal's structure or ground state is in some doubt; see the notes after the results.", "structure": {"cell": {"a": 7.357, "b": 11.058, "c": 6.077, "beta": 91.56}, "sites": [["Ga", "2a", 0, 0, 0], ["Ti", "2b", 0, 0.3227, 0.5], ["Sn", "2b", 0, 0.6714, 0.5], ["Cl", "4c", 0.1461, 0.4861, 0.7252], ["Cl", "4c", 0.1669, 0.1682, 0.723], ["Cl", "4c", 0.2371, 0.3212, 0.2442]], "relaxed_in": "r²SCAN+U+rVV10 (U = 1.4 eV on Ti)", "starting_structure": "a calculated one from the Alexandria database"}, "values": {"mean_charges_e": {"Ga": 0.79, "Ti": 1.91, "Sn": 1.36, "Cl": -0.68}, "mean_basin_volumes_Å3": {"Ga": 25.1, "Ti": 9.7, "Sn": 23.6, "Cl": 30.7}}, "ground_state": {"method": "r²SCAN+U+rVV10", "program": "our DFT code", "energy_above_hull_meV_per_atom": 85, "magnetic_order": "ferromagnetic", "kind_of_order_is_decided_in_this_method": false}, "notes_on_the_results": {"notes": ["The remaining notes are on the crystal's structure and ground state.", "The crystal's relaxation began in space group P312 with 9 atoms in the primitive cell, and didn't keep that symmetry.", "The magnetic order is undecided, since the lowest states are too close to rank with confidence.", "The gap depends on the order: in r²SCAN+U+rVV10 and on the same k-points, another state, with opposed spins and no net moment, has a gap that is 0.16 eV wider."]}, "run_times": {"this_property": ["Our DFT code, r²SCAN+U+rVV10 single point with Bader charges (9 atoms, 192 k-points, spin-polarised): 35 s on 16 vCPUs (Intel Xeon)."]}}